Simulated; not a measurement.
{"formula": "Ca3Fe2Hf2SiO12", "space_group": "I4_1/acd", "property": "band gap", "method": {"name": "HSE06, without phonons or spin–orbit coupling, but for the values that name the coupling", "program": "dft", "known_error": "In our tests on 44 magnetic insulators of 3d metals, HSE06 missed the measured gap, mostly an edge of absorption, by 0.7 eV on average, and was usually too wide."}, "notes": ["Excitations within a partly filled d shell can absorb light far below this gap.", "That is with the moments along c, and is only an estimate, since a magnet's band edges may be other states in the two methods.", "Coordinates of k are in the reciprocal axes of the conventional cell.", "The remaining notes are on the crystal's structure and ground state.", "r²SCAN+U can choose the wrong magnetic order, or give one to a crystal that really has none."], "values": {"band_gap_eV": 4.37, "gap_type": "direct", "valence_top_at": "Γ", "conduction_bottom_at": "Γ", "least_direct_gap_eV": 4.37, "band_gap_with_spin_orbit_eV": 4.36, "sizes_of_the_largest_moments_within_atomic_spheres_μB": {"Fe": 3.82, "O": 0.15}}, "structure": {"origin_choice": 2, "cell": {"a": 12.67, "c": 12.439}, "sites": [["Ca", "8b", 0, 0.25, 0.125], ["Ca", "16e", 0.1244, 0, 0.25], ["Fe", "16e", 0.3742, 0, 0.25], ["Hf", "16c", 0, 0, 0], ["Si", "8a", 0, 0.25, 0.375], ["O", "32g", 0.0279, 0.0584, 0.6523], ["O", "32g", 0.0423, 0.1563, 0.9553], ["O", "32g", 0.1514, 0.0256, 0.4479]], "relaxed_in": "r²SCAN+U (U = 2.5 eV on Fe)", "starting_structure": "a calculated one from the Materials Project"}, "ground_state": {"method": "r²SCAN+U", "program": "dft", "energy_above_hull_meV_per_atom": 0, "band_gap_eV": 3.27, "band_gap_with_spin_orbit_eV": 3.27, "magnetic_order": "antiferromagnetic"}, "notes_on_the_results": {"notes": ["The valence bands are as high at the zone-boundary point k = (0.5, 0, 0.5), to within 0.01 eV.", "The gap with spin–orbit coupling is HSE06's, less the 0.01 eV that the coupling takes from the gap in r²SCAN+U on this structure."]}, "run_times": {"this_property": ["HSE06 single point with band energies (80 atoms, 4 k-points, bands at 1 k-point, spin-polarised): 83 s on 32 vCPUs (AMD EPYC)."]}}